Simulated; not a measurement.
{"formula": "Sr2Pd6GaSi", "space_group": "C2/m", "property": "electric field gradients and quadrupole couplings", "method": {"name": "r²SCAN", "program": "our DFT code", "known_error": "In our tests on 74 crystals, 83 quadrupole couplings of various elements lay typically 10% from the measured ones, and within 25% four times in five, though small ones can be far off."}, "notes": ["The gradients are for atoms at rest. Vzz is the tensor's principal value of largest size. A coupling is the size of eQVzz/h, for the isotope's tabulated quadrupole moment Q (Stone, IAEA, INDC(NDS)-0833, 2021). A site's number counts its element's sites in the structure's order."], "caution": "Some of these results are doubtful; see the notes after them.", "structure": {"cell": {"a": 11.758, "b": 5.697, "c": 7.908, "beta": 129.51}, "sites": [["Sr", "4i", 0.2595, 0, 0.8031], ["Pd", "4i", 0.251, 0, 0.3708], ["Pd", "8j", 0.0205, 0.2445, 0.2849], ["Ga", "2a", 0, 0, 0], ["Si", "2d", 0, 0.5, 0.5]], "relaxed_in": "r²SCAN", "starting_structure": "a calculated one from the Alexandria database"}, "values": {"sites": {"Sr": {"Vzz_1e21_V_per_m2": 1.09, "asymmetry": 0.28, "isotope": "87Sr", "quadrupole_coupling_size_MHz": 8.05, "highest_NQR_line_MHz": 1.33}, "Pd1": {"Vzz_1e21_V_per_m2": -9.17, "asymmetry": 0.05, "isotope": "105Pd", "quadrupole_coupling_size_MHz": 146, "highest_NQR_line_MHz": 43.9}, "Pd2": {"Vzz_1e21_V_per_m2": -11.1, "asymmetry": 0.38, "isotope": "105Pd", "quadrupole_coupling_size_MHz": 177, "highest_NQR_line_MHz": 51.7}, "Ga": {"Vzz_1e21_V_per_m2": -13.8, "asymmetry": 0.22, "Vzz_axis": "at 37° to its shortest bond (to Pd)", "isotope": "69Ga", "quadrupole_coupling_size_MHz": 56.9, "highest_NQR_line_MHz": 28.7}, "Si": {"Vzz_1e21_V_per_m2": -4.78, "asymmetry": 0.01}}}, "ground_state": {"method": "r²SCAN", "program": "our DFT code", "energy_above_hull_meV_per_atom": 72, "magnetic_order": "none"}, "notes_on_the_results": {"notes": ["By Löwdin's projections, Ga's p orbital along the axis of Vzz holds 0.97 electrons, and the two across it 0.68 each on average. These counts move charge from anions to cations, so they compare only between sites with like neighbours, and to about 0.03 electron. In our tests such counts followed large changes of a gradient, but not always those of about 10%.", "The gradient at Pd1 and Pd2 is what is left of large parts that cancel. In our repeats of gradients over 0.3 × 10²¹ V/m² that passed our other checks, our DFT code's and VASP's sizes differed by over a quarter at 3 of 36 sites of Pd and 12 of 55 of Pt.", "At Sr, Pd1, Pd2 and Si, a coarser mesh of k-points may change the gradient by up to a quarter, or by 0.04 × 10²¹ V/m² where it is small."]}, "run_times": {"this_property": ["Our DFT code, r²SCAN single point with electric field gradients, 2 runs (10 atoms): 22 s (968 k-points) and 31 s (2,025 k-points) on 16 vCPUs (AMD EPYC).", "Our DFT code, r²SCAN single point (10 atoms, 480 k-points): 22 s on 16 vCPUs (AMD EPYC).", "Together these used 20 vCPU-minutes."]}}